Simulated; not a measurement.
{"formula": "PdSeO3", "space_group": "C2/m", "property": "point defect", "of": {"defect": "F on O's site", "site": ["O", "8j", 0.2244, 0.3083, 0.7096]}, "method": {"name": "r²SCAN+rVV10 supercell at one k-point, searched from several starting structures in PBEsol, corrected for its size, and set against HSE06's band edges", "program": "VASP 6.6.1, with our DFT code for the band edges and the permittivity, and pydefect 0.10.1 for the correction", "known_error": "Twenty donors' levels were 0.15 eV from measured ones on average, but the seven deeper than 0.1 eV were 0.4 off and the worst 1.4; formation energies were 0.5 eV off for Schottky and Frenkel pairs, nearly all in halides, and a like calculation of neutral oxygen vacancies was 0.8 eV off."}, "notes": ["Charges from +1 to −1 were calculated, in a supercell of 50 atoms whose images lie 9.7 Å apart. There, at one mean-value k-point, away from Γ, VASP relaxed 13 defect structures with PBEsol, and then, with r²SCAN+rVV10, the best at each charge that the defect held. A relaxation stops, often at its first step in the second functional, once it is predicted to gain under 4 meV more in the first or 8 meV in the second, and that gain is counted. One that runs out of steps may have up to 50 meV left. The size correction (after Kumagai and Oba) uses a static permittivity of 5.1 to 7.6 by axis. Of two sites it is on the one that is lowest at a charge of +1, by 0.17 eV in PBEsol. Its other charges were started only there, and on another site its levels may differ."], "caution": "Some of these results are doubtful; see the notes after them.", "values": {"host_band_gap_eV": 2.19, "stable_charges": [1, 0, -1], "transition_levels": [{"charges": "+1/0", "above_valence_band_eV": 1.22, "below_conduction_band_eV": 0.98}, {"charges": "0/-1", "above_valence_band_eV": 1.81, "below_conduction_band_eV": 0.38}], "formation_energy_with_fermi_level_at_valence_band_top_eV": {"+1": 0.17, "0": 1.39, "-1": 3.2}, "formation_energy_with_fermi_level_in_mid_gap_eV": 1.27, "growth_for_these_energies": {"chemical_potentials_from_elements_at_0_K_eV": {"F": -2.25, "O": -0.92}, "in_equilibrium_with": ["the phases into which the crystal would decompose, in its place", "solid PdO from the Materials Project", "solid PdSe₂O₅ from the Materials Project", "solid PdSe from the Materials Project", "solid SeOF₂ from the Materials Project"]}, "unpaired_electrons": {"+1": 0, "0": 1, "-1": 0}, "capture_of_a_carrier": {"charge_before": 0, "captures": "hole", "zero_phonon_line_eV": 1.22, "relaxation_energy_eV": 0.61, "mean_phonon_energy_meV": 29, "huang_rhys_factor": 21.3, "classical_barrier_to_nonradiative_capture_eV": 0.15, "emission_peak_if_radiative_eV": 0.6, "emission_width_at_300_K_eV": 0.44}}, "structure": {"cell": {"a": 6.582, "b": 7.082, "c": 7.017, "beta": 117.35}, "sites": [["Pd", "4e", 0.25, 0.25, 0], ["Se", "4i", 0.1691, 0, 0.3556], ["O", "4i", 0.1136, 0, 0.8655], ["O", "8j", 0.2244, 0.3083, 0.7096]], "relaxed_in": "r²SCAN+rVV10", "starting_structure": "a calculated one from the Materials Project"}, "ground_state": {"method": "r²SCAN+rVV10", "program": "our DFT code", "energy_above_hull_meV_per_atom": 7, "magnetic_order": "none"}, "notes_on_the_results": {"notes": ["Aligned by the mean electrostatic potential, HSE06's valence-band top lies 0.85 eV below r²SCAN+rVV10's, and its conduction-band bottom 0.64 eV above r²SCAN+rVV10's, whose gap is 0.70 eV with the supercell's settings. Unless it is said below, a deep level stays put while those edges move, so its depth changes by that edge's shift.", "At a charge of +1, it has 1 Se at 1.93 Å and 1 Pd at 2.09 Å, where O had 1 Se at 1.68 Å and 1 Pd at 2.01 Å. At a charge of 0, with one unpaired electron and 45% of the atoms' spin on one Se, it has 1 Pd at 1.97 Å and 1 Se at 2.37 Å, where O had 1 Se at 1.68 Å and 1 Pd at 2.01 Å, and lies 0.7 Å off the site. At a charge of −1, it has 1 Pd at 1.99 Å, where O had 1 Se at 1.68 Å and 1 Pd at 2.01 Å (of which 1 Se is now 2.56 Å away), and lies 1.2 Å off the site.", "By these energies the crystal can't form from O₂ at 1000 K and 1 bar (−1.10 eV for O), so, of the growths that its competing phases allow, the one that needs the least of that gas is taken, whether or not it is the best. These energies put the crystal 7 meV per atom above its competing phases of other formulas, which is within the functional's error, so it is taken as level with them, which narrows the chemical potentials' range or fixes them.", "At a charge of 0 the defect can capture a hole from the valence-band top, which frees 1.22 eV. The atoms then move, by 4.6 amu^½ Å in mass-weighted distance, and give 0.61 eV to phonons, so the emission peaks at 0.60 eV. Of that relaxation, 0.06 eV is the correction for the cell's size, mostly for the ions' polarisation beyond it. The motion and its forces are only those within the cell. By the forces that set off that motion, the phonons' mean energy is 29 meV, and so the Huang–Rhys factor is 21. That makes the band 0.31 eV wide at half its height in the cold, and 0.44 eV at 300 K. The two states' parabolas cross 0.15 eV up, which is the classical barrier to capture without light. Any error in HSE06's gap passes into these energies. Stiff modes rule the phonons' mean energy, so the Huang–Rhys factor is a lower bound. In our tests in GaN, this method's emission peaks were 0.15 to 0.9 eV too low.", "The level (0/−1) lies inside r²SCAN's own conduction band, and would leave the gap if it moved with that edge to HSE06's. Only the nearest neighbours are listed, so longer bonds may be left out.", "The remaining notes are on the crystal's structure and ground state.", "In our tests on compounds of Rh, Ir, Pd, Pt or Au with oxygen or a halogen, so narrow a gap in r²SCAN+rVV10 was typically 45 to 65% narrower than HSE06's, which may itself be too wide."]}, "run_times": {"this_property": ["Our DFT code, r²SCAN single point, 2 runs (10 atoms): 7 s (64 k-points) and 10 s (288 k-points) on 4 vCPUs (AMD EPYC).", "Our DFT code, r²SCAN single point with band energies (10 atoms, 144 k-points, bands at 258 k-points): 8 s on 16 vCPUs (AMD EPYC).", "Our DFT code, r²SCAN single point with band energies, 2 runs (10 atoms, 144 k-points): 7 s (bands at 22 k-points) and 11 s (bands at 4 k-points) on 4 vCPUs.", "Our DFT code, HSE06 single point with band energies (10 atoms, 128 k-points, bands at 2 k-points): 52 s on 16 vCPUs (AMD EPYC).", "Our DFT code, r²SCAN DFPT Γ-point phonons, permittivity and Born charges with their ground state (10 atoms, 288 k-points, further k-points of its own for the field's response): 3.7 min on 16 vCPUs (Intel Xeon).", "pydefect, finite-size charge corrections, 14 runs: 2 to 3 s each on 4 vCPUs, summing to 32 s.", "Its runs, timed or not, include those on the perfect crystal, and any on an element, but not those behind its hull of competing phases."]}}